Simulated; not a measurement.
{"formula": "ZnTe", "space_group": "P6_3mc", "property": "effective masses", "method": {"name": "r²SCAN+rVV10 without spin–orbit coupling or phonons, as the bare bands' conductivity masses, averaged over each edge's carriers at 300 K", "program": "The DFT code and BoltzTraP2 26.3.1", "known_error": "In our tests against HSE06 with spin–orbit coupling, r²SCAN's mean masses were 8% off for the electrons of 12 semiconductors and 13% off for the holes of nine, which were mostly too light."}, "notes": ["A carrier's mass is the harmonic mean over directions.", "The distance to the next band is the least at one k-point, among the states within 0.1 eV of the edge.", "Spin–orbit coupling on its heavy atoms can change the masses markedly.", "Spin–orbit coupling splits a degenerate valence top, and can make the holes' density-of-states mass lighter.", "The remaining notes are on the crystal's structure and ground state.", "A crystal with this formula and space group has been made, but this one began from another, predicted structure, and needn't have the same arrangement of atoms.", "The gap in r²SCAN+rVV10 is typically 20 to 30% too narrow, by our tests.", "With spin–orbit coupling a gap in r²SCAN+rVV10 is usually too narrow, so it needn't be nearer the real one than the gap without."], "values": {"electron_mass_mₑ": 0.12, "electron_masses_by_direction_mₑ": {"in the ab plane": 0.13, "along c": 0.12}, "electron_density_of_states_mass_mₑ": 0.12, "effective_density_of_conduction_states_at_300_K_per_cm3": 1e+18, "conduction_bottom_at": "Γ", "distance_to_the_next_conduction_band_eV": 0.2, "hole_mass_mₑ": 0.76, "hole_masses_by_direction_mₑ": {"in the ab plane": 0.69, "along c": 0.93}, "hole_density_of_states_mass_mₑ": 1.2, "effective_density_of_valence_states_at_300_K_per_cm3": 3.4e+19, "valence_top_at": "Γ", "distance_to_the_next_valence_band_eV": 0.0}, "measured": ["Measured on ZnTe (phase not stated): electron mass 0.122 m_e (3.5 K, cyclotron resonance).", "Measured on ZnTe (cubic (Td), F-43m): electron mass 0.12 m_e (single crystal).", "Measured on ZnTe (F-43m): electron mass 0.124 m_e.", "Measured on ZnTe (F-43m): electron mass 0.12 m_e (weighted average over directions).", "Measured on ZnTe (F-43m): electron mass 0.13 m_e.", "Measured on ZnTe (phase not stated): hole mass 0.6 m_e (directional geometric average mass).", "Measured on ZnTe (phase not stated): hole mass 0.6 m_e (300 K, zincblende and wurtzite not distinguished).", "Measured on ZnTe (zincblende, F-43m): hole mass 0.6 m_e.", "Measured on ZnTe (F-43m): hole mass 0.65 m_e (298 K).", "Measured on ZnTe (zincblende, F-43m): hole mass 0.68 m_e (300 K)."], "structure": {"cell": {"a": 4.297, "c": 28.127}, "sites": [["Zn", "2a", 0, 0, 0], ["Zn", "2b", "1/3", "2/3", 0.1248], ["Zn", "2b", "1/3", "2/3", 0.3752], ["Zn", "2b", "1/3", "2/3", 0.7499], ["Te", "2a", 0, 0, 0.0936], ["Te", "2b", "1/3", "2/3", 0.2184], ["Te", "2b", "1/3", "2/3", 0.4687], ["Te", "2b", "1/3", "2/3", 0.8438]], "relaxed_in": "r²SCAN+rVV10", "starting_structure": "a guess, made by putting other elements into another crystal's structure, and relaxing or resizing it with learned potentials"}, "ground_state": {"method": "r²SCAN+rVV10", "program": "dft", "energy_above_hull_meV_per_atom": 0, "magnetic_order": "none"}, "notes_on_the_results": {"notes": ["Two bands meet at the valence top."]}, "run_times": {"this_property": ["r²SCAN+rVV10 single point with band energies, 6 runs (16 atoms, 27 k-points): from 18 s (bands at 47 k-points) to 65 s (bands at 320 k-points) on 16 vCPUs (AMD EPYC), summing to 3.7 min.", "BoltzTraP2, band interpolation and Boltzmann transport (16 atoms, 14 bands, 184 irreducible k-points): 14 s on 4 vCPUs (AMD EPYC).", "Together these used 61 vCPU-minutes."]}}